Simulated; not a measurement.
{"formula": "LiTaO3", "space_group": "Pnma", "property": "point defect", "of": {"defect": "Gd on Li's site"}, "method": {"name": "HSE06 supercell at one k-point, with the atoms held where r²SCAN left them after a search in PBEsol, and corrected for its size, with the 4f electrons of Gd held in the core, as many as Gd³⁺ has", "program": "VASP 6.6.1, with our DFT code for the band gap and the permittivities, and pydefect 0.10.1 for the correction", "known_error": "This sort of defect wasn't checked systematically, but donors' levels deeper than 0.1 eV were 0.3 eV from measured ones on average, and anion vacancies' 0.5 eV; any level at which the 4f shell of Gd gains or loses an electron is missing, and so is any charge that needs one."}, "notes": ["Charges from +2 to 0 were calculated, in a supercell of 80 atoms whose images lie 9.9 Å apart. There, at one mean-value k-point, away from Γ, VASP relaxed ten defect structures with PBEsol, and then, with r²SCAN, the best at each charge that the defect held. A relaxation stops, often at its first step in the second functional, once it is predicted to gain under 4 meV more in the first or 8 meV in the second, and that gain is counted. One that runs out of steps may have up to 50 meV left. The size correction (after Kumagai and Oba) uses a static permittivity of 19 to 76 by axis.", "The 4f electrons of Gd are held in the core, so any band edge, level or trapping that they would bring is left out.", "Only the nearest neighbours are listed, so longer bonds may be left out.", "In such a compound of Ta, HSE06's gap may be too wide as well as too narrow, and the levels' depths err with it.", "The remaining notes are on the crystal's structure and ground state.", "In a wide-gap oxide of Ti, V, Nb, Ta, Mo or W, the gap in r²SCAN is typically 0 to 15% below the measured edge of absorption, by our tests."], "caution": "Some of these results are doubtful; see the notes after them.", "structure": {"cell": {"a": 5.076, "b": 8.499, "c": 4.702}, "sites": [["Li", "4a", 0, 0, 0], ["Ta", "4c", 0.0564, 0.25, 0.4431], ["O", "4c", 0.3917, 0.25, 0.6924], ["O", "8d", 0.2022, 0.6023, 0.7068]], "relaxed_in": "r²SCAN", "starting_structure": "a calculated one from the Materials Project"}, "values": {"host_band_gap_eV": 4.24, "stable_charges": null, "transition_levels": [{"charges": "+2/+1", "above_valence_band_eV": null, "below_conduction_band_eV": null}, {"charges": "+1/0", "above_valence_band_eV": null, "below_conduction_band_eV": null}]}, "ground_state": {"method": "r²SCAN", "program": "our DFT code", "energy_above_hull_meV_per_atom": 111, "magnetic_order": "none"}, "notes_on_the_results": {"notes": ["VASP then ran HSE06 on two of the defect's structures and on the perfect cell, with the atoms held. Those are the states that were stable in r²SCAN or might become so, and the hybrid hasn't tested any other charge. The valence-band top is the perfect cell's highest level, moved by r²SCAN's step from its k-point to the true top, and the gap of 4.2 eV is HSE06's by our DFT code. These values leave out spin–orbit coupling, which hardly changes the ground state's gap.", "As the Fermi level rises through the gap, the defect's charge seems to go from +2 to +1, then 0. (+2/+1) isn't settled: at a charge of +1, the study in r²SCAN, with self-interaction taken out, traps its electron, and the hybrid binds it less than that study does, and by under 0.6 eV if at all, on a structure from that study. (+1/0) isn't settled: at a charge of +1, the study in r²SCAN, with self-interaction taken out, traps its electron, and the hybrid binds it less than that study does, and by under 0.6 eV if at all, on a structure from that study. It isn't known whether the defect can turn negative.", "Counting from the valence-band top, the study from r²SCAN's energies, in the same gap, has (+2/+1) at 3.82 eV; (+1/0) not settled. That study's energy at a charge of +1 isn't plain r²SCAN's, whose self-interaction tends to spread a carrier. The trapped electron's energy is taken from its orbital, as calculated in the same structure without that carrier. Not all of that study's levels are settled.", "At a charge of +2, it has 7 O at 2.17 to 2.51 Å, where Li had 6 O at 1.93 to 2.37 Å, and lies 0.3 Å off the site.", "With self-interaction taken out, the study in r²SCAN traps an electron 0.42 eV from the conduction-band bottom, at a charge of +1. Methods can differ by half an eV or more on such a carrier, even on one structure.", "These further numbers aren't settled. A state at a charge of +1 isn't counted, since a carrier is bound less than in r²SCAN with its self-interaction taken out. If it is counted, then by HSE06's own states, at +2 and +1, (+2/+1) lies 0.18 eV below the conduction-band bottom.", "The remaining notes are on the crystal's structure and ground state.", "The crystal lies 111 meV per atom above another structure of this formula, a measured one (COD 2101846) in space group R3c."]}, "run_times": {"this_property": ["Our DFT code, r²SCAN single point (20 atoms, 48 k-points): 11 s on 4 vCPUs (AMD EPYC).", "Our DFT code, HSE06 single point (20 atoms, 32 k-points): 26 s on 16 vCPUs (AMD EPYC).", "Our DFT code, r²SCAN single point with band energies (20 atoms, 108 k-points, bands at 4 k-points): 16 s on 4 vCPUs (Intel Xeon Platinum 8488C).", "Our DFT code, r²SCAN DFPT Γ-point phonons, permittivity and Born charges with their ground state (20 atoms, 48 k-points, 192-point k-mesh for the field's response in a reduced basis): 4.0 min on 16 vCPUs (AMD EPYC).", "pydefect, finite-size charge corrections, 16 runs: 2 to 7 s each on 4 vCPUs (AMD EPYC), summing to 51 s.", "Its runs, timed or not, include those on the perfect crystal, and the semilocal search for the defect's structures."]}}